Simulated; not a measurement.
{"formula": "Sr2Zn5Ge3", "space_group": "Ibam", "property": "orbital make-up of the electronic states", "method": {"name": "r²SCAN, with Löwdin's projections of the states", "program": "our DFT code", "known_error": "In our tests on 61 crystals, our DFT code and VASP agreed within 0.05 eV on a centre and 1 point on a share nine times in ten, but another choice of orbitals often changes a share by 10 to 60% of itself, and typically moves a centre by 0.1 eV, or by 0.3 for an early metal's d and 0.7 for a metal's p."}, "notes": ["Our DFT code projects the states on free atoms' orbitals, made orthogonal by Löwdin's method, and our own script averages over energy, so counts and shares are approximate.", "A shell's centre is the mean energy of the middle 80% of its filled states, over all its element's atoms, and its marks are the means around their 10% and 90% points. Its count includes its share of the bonds, so a formally empty shell has one too.", "In our tests against measurement (in arXiv:1505.05245 and arXiv:2007.11150), r²SCAN put the d states of Zn and Cd 1.6 to 3.2 eV too high.", "Energies are from the Fermi level, and states are counted down to −17 eV. A shell may have gaps between its marks, so its centre is a mean and needn't be a level. Weight in a distant band can pull a mark far out, and the centre too.", "Densities of states are of both spins, and are converged to about 5%, except beside narrow peaks and in dips. Those at the Fermi level are averaged over about 0.1 eV, so beside a steep edge they take in its tail.", "The rest of the states lies in shells that aren't named, such as most elements' outer s, or in no orbital, as between the atoms. Most metals' empty p shells aren't projected on, so their neighbours' counts and shares take in part of that weight.", "The empty d shell of Sr is projected on for the shares, and not for the counts.", "The d shell of Sr is wide enough to take in part of the neighbours' states, so its weight at the Fermi level can be too high."], "values": {"filled_shells": {"Zn 3d": {"electrons_per_atom": 10.0, "centre_eV": -7.66, "lower_mark_eV": -8.0, "upper_mark_eV": -7.2}, "Ge 4s": {"electrons_per_atom": 1.7, "centre_eV": -8.67, "lower_mark_eV": -10.6, "upper_mark_eV": -3.8}, "Ge 4p": {"electrons_per_atom": 4.0, "centre_eV": -2.8, "lower_mark_eV": -6.3, "upper_mark_eV": -0.9}}, "states_at_the_fermi_level_per_eV_per_atom": 0.25, "mean_states_per_eV_per_atom_in_ranges_from_the_fermi_level": {"−1.5 to 0 eV": 0.32, "−0.3 to 0 eV": 0.23, "0 to 0.3 eV": 0.22, "0 to 1.5 eV": 0.23}, "shares_at_the_fermi_level_percent": {"Ge 4p": 37, "Sr 4d": 22, "Ge 4s": 3, "Zn 3d": 2, "the rest": 36}, "states_at_the_fermi_level_per_eV_per_atom_of_its_element": {"Sr 4d": 0.28, "Zn 3d": 0.009, "Ge 4s": 0.026, "Ge 4p": 0.31}}, "structure": {"cell": {"a": 10.768, "b": 12.258, "c": 6.038}, "sites": [["Sr", "8j", 0.2429, 0.376, 0], ["Zn", "4a", 0, 0, 0.25], ["Zn", "8g", 0, 0.2388, 0.25], ["Zn", "8j", 0.1257, 0.6291, 0], ["Ge", "4b", 0.5, 0, 0.25], ["Ge", "8j", 0.1398, 0.1233, 0]], "relaxed_in": "r²SCAN", "starting_structure": "a calculated one from the Alexandria database"}, "ground_state": {"method": "r²SCAN", "program": "our DFT code", "energy_above_hull_meV_per_atom": 6, "magnetic_order": "none"}, "notes_on_the_results": {"notes": ["Within 1.5 eV of the Fermi level the density of states, per eV and atom and averaged over about 0.1 eV, is highest (0.48) at the lower end of that range. Within 1.5 eV of the Fermi level it is lowest (0.16) at +0.90 eV."]}, "run_times": {"this_property": ["Our DFT code, r²SCAN single point with density of states, 2 runs (20 atoms, 7×7×7 k-mesh, 12×12×12 k-mesh for the density of states): 1.7 to 3.3 min each on 16 vCPUs.", "Of these, the runs added for the analysis of the shells (methods run: r²SCAN) used 28 vCPU-minutes.", "Of these, the runs added for the analysis of the Fermi level (methods run: r²SCAN) used 53 vCPU-minutes.", "A calculation may also rest on runs that weren't added for it."]}}